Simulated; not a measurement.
{"formula": "CsErCdTe3", "space_group": "Cmcm", "property": "point defect", "of": {"defect": "Fe on Er's site"}, "method": {"name": "DD-RSH-CAM supercell at one k-point, with the atoms held where r²SCAN+rVV10 left them after a search in PBEsol, and corrected for its size", "program": "VASP 6.6.1, with our DFT code for the band gap and the permittivities, and pydefect 0.10.1 for the correction", "known_error": "Only four levels of V to Ni in semiconductors were checked, which were 0.5 eV from measured ones on average and up to 1.2."}, "notes": ["Charges from +1 to −3 were calculated, in a supercell of 48 atoms whose images lie 10.7 Å apart. There, at one mean-value k-point, away from Γ, VASP relaxed 29 defect structures with PBEsol, and then, with r²SCAN+rVV10, the best at each charge that the defect held. A relaxation stops, often at its first step in the second functional, once it is predicted to gain under 4 meV more in the first or 8 meV in the second, and that gain is counted. One that runs out of steps may have up to 50 meV left. The size correction (after Kumagai and Oba) uses a static permittivity of 7.3 to 14.3 by axis.", "Where Fe has a partly filled d or f shell, its levels are less sure, since its structures and spins come from semilocal functionals, and a hybrid too can misplace such a shell.", "Only the nearest neighbours are listed, so longer bonds may be left out.", "The remaining notes are on the crystal's structure and ground state.", "Er is calculated as trivalent, with its 4f electrons held in the core, so their moment and levels are left out. Its PAW file is pslibrary's, regenerated with an added f projector that was set by agreement with VASP.", "The gap in r²SCAN+rVV10 is typically 20 to 30% too narrow, by our tests.", "With spin–orbit coupling a gap in r²SCAN+rVV10 is usually too narrow, so it needn't be nearer the real one than the gap without.", "The ground state's values with spin–orbit coupling are our DFT code's without it, plus the changes that VASP finds in r²SCAN, since our DFT code can't add it with our PAW files that hold 4f electrons in the core."], "caution": "Some of these results are doubtful; see the notes after them.", "structure": {"cell": {"a": 4.465, "b": 16.732, "c": 11.707}, "sites": [["Cs", "4c", 0, 0.2511, 0.25], ["Er", "4a", 0, 0, 0], ["Cd", "4c", 0, 0.5416, 0.25], ["Te", "4c", 0, 0.9362, 0.25], ["Te", "8f", 0, 0.3762, 0.5435]], "relaxed_in": "r²SCAN+rVV10", "starting_structure": "a measured one from the Crystallography Open Database"}, "values": {"host_band_gap_eV": 2.55, "stable_charges": [0, -1], "transition_levels": [{"charges": "0/-1", "above_valence_band_eV": 0.35, "below_conduction_band_eV": 2.21}]}, "ground_state": {"method": "r²SCAN+rVV10", "program": "our DFT code", "energy_above_hull_meV_per_atom": 0, "magnetic_order_without_4f_moments": "none"}, "notes_on_the_results": {"notes": ["VASP then ran DD-RSH-CAM on five of the defect's structures and on the perfect cell, with the atoms held. Those are the states that were stable in r²SCAN or might become so, with any other spin that lay lowest in PBEsol but that neither of the two could hold, and the hybrid hasn't tested any other charge. The valence-band top is the perfect cell's highest level, moved by r²SCAN's step from its k-point to the true top, and the gap of 2.6 eV is DD-RSH-CAM's by our DFT code. These values leave out spin–orbit coupling, which narrows the ground state's gap by 0.26 eV. The 4f electrons of Er are held in the core, so any band edge, level or trapping that they would bring is left out. DD-RSH-CAM's share of exact exchange falls from 100% at short range to 16% at long range, which is the inverse of the crystal's electronic permittivity, and is half way between at 0.4 Å.", "As the Fermi level rises through the gap, the defect's charge goes from 0 to −1. (0/−1) lies 0.35 eV above the valence-band top and 2.21 eV below the conduction-band bottom. No positive state was found to be stable in the gap (though the crossing (+1/0) lies only 0.19 eV inside the valence band).", "Counting from the valence-band top, the study from r²SCAN+rVV10's energies, in HSE06's gap of 2.2 eV, has (0/−1) at 0.66 eV; (−1/−2) at 2.20 eV. That puts (0/−1) 1.54 eV and (−1/−2) 0.00 eV below HSE06's conduction-band bottom.", "At a charge of −1, with four unpaired electrons and 98% of the atoms' spin on one Fe, it has 6 Te at 2.91 to 3.15 Å and 4 Cd at 3.70 Å, where Er had 6 Te at 3.09 to 3.12 Å and 4 Cd at 3.75 Å. At a charge of 0, with five unpaired electrons and 87% of the atoms' spin on one Fe, it has 6 Te at 2.87 to 3.09 Å and 4 Cd at 3.73 to 3.77 Å, where Er had 6 Te at 3.09 to 3.12 Å and 4 Cd at 3.75 Å.", "In DD-RSH-CAM some of the charge is in a band at a charge of −2 and −3, so those are left out.", "In r²SCAN another spin lay about as low at a charge of 0. The hybrid may not have been run with that spin, so such a charge may be more stable than it seems here.", "The remaining notes are on the crystal's structure and ground state.", "The ground state's band edges weren't searched for again with spin–orbit coupling, so its gap with that may be too wide."]}, "run_times": {"this_property": ["Our DFT code, r²SCAN DFPT permittivity and Born charges with their ground state (12 atoms, 48 k-points, 256-point k-mesh for the field's response in a reduced basis): 3.3 min on 16 vCPUs (AMD EPYC).", "Our DFT code, RPA@r²SCAN dielectric matrix at one q-point with its ground state (12 atoms, 3 k-points, 1,824 empty bands, 150 eV screening cutoff): 2.1 min on 16 vCPUs (Intel Xeon).", "Our DFT code, DD-RSH-CAM single point (12 atoms, 24 k-points): 4.5 min on 16 vCPUs (Intel Xeon).", "Our DFT code, DD-RSH-CAM's screened stand-in single point with band energies (12 atoms, 24 k-points, bands at 1 k-point): 2.8 min on 16 vCPUs (AMD EPYC).", "Our DFT code, r²SCAN single point, 2 runs (12 atoms): 7 s (24 k-points) and 13 s (120 k-points) on 4 vCPUs (AMD EPYC).", "Our DFT code, r²SCAN single point with band energies (12 atoms, 24 k-points, bands at 48 k-points): 9 s on 16 vCPUs (AMD EPYC).", "Our DFT code, r²SCAN single point with band energies, 2 runs (12 atoms): 7 s (24 k-points, bands at 8 k-points) and 11 s (81 k-points, bands at 4 k-points) on 4 vCPUs (AMD EPYC).", "Our DFT code, HSE06 single point with band energies (12 atoms, 24 k-points, bands at 1 k-point): 2.1 min on 16 vCPUs (Intel Xeon).", "Our DFT code, r²SCAN DFPT Γ-point phonons, permittivity and Born charges with their ground state (12 atoms, 48 k-points, 256-point k-mesh for the field's response in a reduced basis): 13 min on 16 vCPUs (Intel Xeon).", "pydefect, finite-size charge corrections, 33 runs: 2 to 3 s each on 4 vCPUs, summing to 77 s.", "Its runs, timed or not, include those on the perfect crystal, and the semilocal search for the defect's structures."]}}